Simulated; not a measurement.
{"formula": "RbGaSnF6", "space_group": "P3", "property": "orbital make-up of the electronic states", "method": {"name": "r²SCAN, with Löwdin's projections of the states", "program": "our DFT code", "known_error": "In our tests on 61 crystals, our DFT code and VASP agreed within 0.05 eV on a centre and 1 point on a share nine times in ten, but another choice of orbitals often changes a share by 10 to 60% of itself, and typically moves a centre by 0.1 eV, or by 0.3 for an early metal's d and 0.7 for a metal's p."}, "notes": ["Our DFT code projects the states on free atoms' orbitals, made orthogonal by Löwdin's method, and our own script averages over energy, so counts and shares are approximate.", "A shell's centre is the mean energy of the middle 80% of its filled states, over all its element's atoms, and its marks are the means around their 10% and 90% points. Its count includes its share of the bonds, so a formally empty shell has one too.", "What a shell has below the lowest energy that is counted, as in the 2s bands of N, O and F, is left out, so its count can be short.", "Energies are from the valence-band top, and states are counted down to −12 eV, or −17 for Rb 4p, Ga 4s and Sn 5s. A shell may have gaps between its marks, so its centre is a mean and needn't be a level. Weight in a distant band can pull a mark far out, and the centre too.", "The shares of the highest filled and the lowest empty state are means over any states that are degenerate with them. Those within 0.3 eV can differ, since a flatter band nearby can outweigh that state.", "The rest of the states lies in shells that aren't named, such as most elements' outer s, or in no orbital, as between the atoms. Most metals' empty p shells aren't projected on, so their neighbours' counts and shares take in part of that weight.", "These states are calculated without spin–orbit coupling, which would split Rb 4p and Sn 5p.", "The remaining notes are on the crystal's structure and ground state.", "The gap of a halide in r²SCAN is typically 25 to 35% too narrow, by our tests."], "structure": {"cell": {"a": 5.667, "c": 5.285}, "sites": [["Rb", "1a", 0, 0, 0], ["Ga", "1b", "1/3", "2/3", 0.4012], ["Sn", "1c", "2/3", "1/3", 0.483], ["F", "3d", 0.0031, 0.4784, 0.1981], ["F", "3d", 0.1351, 0.7878, 0.5843]], "relaxed_in": "r²SCAN", "starting_structure": "a calculated one from the Alexandria database"}, "values": {"filled_shells": {"Rb 4p": {"electrons_per_atom": 6.0, "centre_eV": -8.16, "lower_mark_eV": -8.2, "upper_mark_eV": -7.7}, "Ga 4s": {"electrons_per_atom": 0.4, "centre_eV": -6.42, "lower_mark_eV": -6.9, "upper_mark_eV": -5.8}, "Ga 4p": {"electrons_per_atom": 0.6, "centre_eV": -4.66, "lower_mark_eV": -5.9, "upper_mark_eV": -3.3}, "Sn 5s": {"electrons_per_atom": 1.7, "centre_eV": -2.9, "lower_mark_eV": -6.6, "upper_mark_eV": -0.1}, "Sn 5p": {"electrons_per_atom": 0.8, "centre_eV": -3.35, "lower_mark_eV": -5.1, "upper_mark_eV": -0.3}, "F 2p": {"electrons_per_atom": 5.6, "centre_eV": -3.28, "lower_mark_eV": -5.4, "upper_mark_eV": -2.1}}, "shares_within_0.3_eV_of_the_valence_band_top_percent": {"Sn 5s": 46, "F 2p": 43, "Sn 5p": 8, "Ga 4p": 1, "the rest": 2}, "shares_within_0.3_eV_of_the_conduction_band_bottom_percent": {"Sn 5p": 64, "F 2p": 10, "Ga 4s": 6, "Ga 4p": 2, "Sn 5s": 1, "the rest": 17}, "shares_of_the_highest_filled_state_percent": {"Sn 5s": 47, "F 2p": 43, "Sn 5p": 8, "Ga 4p": 1, "the rest": 1}, "shares_of_the_lowest_empty_state_percent": {"Sn 5p": 49, "Ga 4s": 8, "F 2p": 8, "Ga 4p": 7, "Sn 5s": 2, "the rest": 24}}, "ground_state": {"method": "r²SCAN", "program": "our DFT code", "energy_above_hull_meV_per_atom": 33, "magnetic_order": "none"}, "notes_on_the_results": {"notes": ["The highest energy at which Rb 4p holds most of the states is −8.10 eV, and the next band begins 1.05 eV above that."]}, "run_times": {"this_property": ["Our DFT code, r²SCAN single point with density of states (9 atoms, 5×5×5 k-mesh, 1,584-point k-mesh for the density of states): 33 s on 16 vCPUs (Intel Xeon)."]}}